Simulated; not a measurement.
{"formula": "ZrGeO4", "space_group": "I4_1/a", "property": "point defect", "of": {"defect": "Al on Ge's site"}, "method": {"name": "HSE06 supercell at one k-point, with the atoms held where r²SCAN left them after a search in PBEsol, and corrected for its size", "program": "VASP 6.6.1, with our DFT code for the band gap and the permittivities, and pydefect 0.10.1 for the correction", "known_error": "Only two deep acceptors' levels were checked, which were 0.06 and 0.13 eV deeper than measured; it binds localised holes less deeply than our study in r²SCAN, by up to 2 eV in the widest gaps."}, "notes": ["Charges from +3 to −1 were calculated, in a supercell of 96 atoms whose images lie 9.7 Å apart. There, at one mean-value k-point, away from Γ, VASP relaxed 14 defect structures with PBEsol, and then, with r²SCAN, the best at each charge that the defect held. A relaxation stops, often at its first step in the second functional, once it is predicted to gain under 4 meV more in the first or 8 meV in the second, and that gain is counted. One that runs out of steps may have up to 50 meV left. The size correction (after Kumagai and Oba) uses a static permittivity of 14.5 to 18.4 by axis.", "This Al has no valence electron left to give once the defect's charge is −1, so at +1 the further holes are on the host's atoms, some of which may have formed a new bond. Only the nearest neighbours are listed, so longer bonds may be left out.", "The remaining notes are on the crystal's structure and ground state.", "The gap in r²SCAN is typically 20 to 30% too narrow, by our tests."], "caution": "Some of these results are doubtful; see the notes after them.", "values": {"host_band_gap_eV": 5.78, "stable_charges": [2, 1, -1], "further_charges_may_be_stable": true, "transition_levels": [{"charges": "+2/+1", "above_valence_band_eV": 0.1, "below_conduction_band_eV": 5.68}, {"charges": "+1/-1", "above_valence_band_eV": 0.89, "below_conduction_band_eV": 4.89}]}, "structure": {"origin_choice": 2, "cell": {"a": 4.872, "c": 10.595}, "sites": [["Zr", "4a", 0, 0.25, 0.125], ["Ge", "4b", 0, 0.25, 0.625], ["O", "16f", 0.172, 0.0166, 0.2935]], "relaxed_in": "r²SCAN", "starting_structure": "a measured one from the Crystallography Open Database"}, "ground_state": {"method": "r²SCAN", "program": "our DFT code", "energy_above_hull_meV_per_atom": 0, "magnetic_order": "none"}, "notes_on_the_results": {"notes": ["VASP then ran HSE06 on five of the defect's structures and on the perfect cell, with the atoms held. Those are the states that were stable in r²SCAN or might become so, and the hybrid hasn't tested any other charge. The valence-band top is the perfect cell's highest level, moved by r²SCAN's step from its k-point to the true top, and the gap of 5.8 eV is HSE06's by our DFT code.", "As the Fermi level rises through the gap, the defect's charge goes from +2 to +1, then −1. (+2/+1) lies 0.10 eV above the valence-band top and 5.68 eV below the conduction-band bottom. (+1/−1) lies 0.89 eV above the valence-band top and 4.89 eV below the conduction-band bottom. It takes more than one electron at once, but there the charge 0 lies 0.08 eV higher, so near that a negative U isn't shown.", "Counting from the valence-band top, the study from r²SCAN's energies, in the same gap, has (+2/0) unsettled at 0.60 eV; (0/−1) at 1.06 eV. That study's energy at a charge of 0 isn't plain r²SCAN's, whose self-interaction tends to spread a carrier. The trapped hole's energy is taken from its orbital, as calculated in the same structure without that carrier.", "At a charge of −1, it has 4 O at 1.79 Å, where Ge had 4 O at 1.77 Å. At a charge of +1, it has 5 O at 1.76 to 2.05 Å, where Ge had 4 O at 1.77 Å, and lies 0.5 Å off the site, and one O atom has moved 1.1 Å off its site. At a charge of +2, with one unpaired electron and 52% of the atoms' spin on three O, it has 5 O at 1.75 to 2.03 Å, where Ge had 4 O at 1.77 Å, and lies 0.5 Å off the site, and one O atom has moved 1.1 Å off its site.", "At a charge of +1, HSE06 leaves a force of 1.2 eV/Å, net of any in the perfect cell, on an atom, so that state might gain up to some tenths of an eV by relaxing. With self-interaction taken out, the study in r²SCAN traps a hole 1.06 eV from the valence-band top, at a charge of 0. Methods can differ by half an eV or more on such a carrier, even on one structure.", "That near the valence-band top, and at so high a charge, (+2/+1) may not lie in the gap at all, given the error of the correction for the cell's size.", "HSE06 often makes so wide a gap too narrow, by a few tenths of an eV or, in the widest, by over 2 eV, so levels may lie further from one edge or both than is given, and one just inside the true gap may be missed."]}, "run_times": {"this_property": ["Our DFT code, r²SCAN single point (12 atoms, 75 k-points): 4 s on 4 vCPUs (Intel Xeon).", "Our DFT code, HSE06 single point with band energies (12 atoms, 4×4×4 k-mesh, bands at 4 k-points): 38 s on 16 vCPUs (AMD EPYC).", "Our DFT code, r²SCAN single point with band energies (12 atoms, 147 k-points, bands at 4 k-points): 8 s on 4 vCPUs (AMD EPYC).", "Our DFT code, r²SCAN DFPT Γ-point phonons, permittivity and Born charges with their ground state (12 atoms, 75 k-points, further k-points of its own for the field's response): 14 s on 16 vCPUs (AMD EPYC).", "pydefect, finite-size charge corrections, 22 runs: 2 to 3 s each on 4 vCPUs, summing to 48 s.", "Its runs, timed or not, include those on the perfect crystal, and the semilocal search for the defect's structures."]}}